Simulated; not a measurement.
{"property": "capture of carriers at a defect's level", "host": "monoclinic HfO₂", "formula": "HfO2", "space_group": "P2_1/c", "defect": "Si on a site of Hf next to an interstitial O", "symbol": "Si_Hf–O_i", "level": "(+1/0)", "method": "Every value is calculated by DFT, and not measured, in our plane-wave PAW DFT code. Each is under its method's name: the screened hybrid HSE06; DD-r²SCAN, which is r²SCAN with a share of 1/ε∞ = 0.22 of unscreened exact exchange; the middle-range hybrid HISS; or plain r²SCAN, whose gap is too narrow. The cell has 144 sites, on r²SCAN's lattice, with one mean-value k-point and smooth cutoffs centred on 510 eV (HSE06 and HISS) and 540 eV (DD-r²SCAN and r²SCAN). Each charge's start came from a search of many sites, shapes and spins in r²SCAN and HSE06, on an earlier build. HSE06 relaxed those starts. To find two states that a downhill path joins, one charge's structure is then given the other charge and relaxed. Each method relaxed both states at those spins, and followed each along the line through the minima, with closed shells kept unpolarised. Lower electronic states were searched for at both minima's structures, and not at the other points. The points take a looser SCF tolerance than the default, which moved a test's energy by under 0.2 meV. Where the carrier leaves its orbital on the defect, the difference of the two curves is extended as a straight line. Levels have Kumagai and Oba's correction (Phys. Rev. B 89, 195205), and count from that method's own band edges. The ions beyond the cell are added, as a second vibration that a point charge displaces, to the relaxation energies, Huang–Rhys factors, light, barriers and cross-sections. Cross-sections follow Alkauskas, Yan and Van de Walle (Phys. Rev. B 90, 075202), on each method's anharmonic curves. All take HSE06's electron–phonon coupling with the bands within 26 meV of the edge, uncorrected for the cell's charge, and a point charge's Sommerfeld factor at HSE06's harmonic mean mass. That analysis is by our own code. There is no spin–orbit coupling, dispersion term, vibrational entropy or narrowing of the gap by vibrations.", "lab_check": {"result": "This kind missed most of the marks that were set before it was compared with measurements. Only its levels passed. The figures are HSE06's, mostly for Si, Ge and GaN, and no gate oxide or silicon nitride was checked.", "levels": "Passed in HSE06 and DD-r²SCAN, and missed in the other two. 55 of 57 were found, and missed by 0.13 eV on average (10% of the gap), and by up to 0.67. DD-r²SCAN's missed by 0.13, HISS's by 0.18 and r²SCAN's by 0.28. Differences within a host missed by 0.14 eV, which is 90% of their mean size, though those over 0.2 eV had the right sign in 93% of pairs. The only three in oxides (Ga₂O₃ and ZnO) were all about 0.4 eV too shallow (34 to 71% of their depth). HSE06's gaps of GaN and AlN are 8% too narrow, and the other hybrids' 5 to 16% too wide. Oxides' gaps may be further off.", "relaxation_energies": "Missed. 20 were too large by 0.17 eV on average (53% of the measured mean), as an offset and not a factor, and the other hybrids' were larger still. In GaN about 0.07 eV of that comes from how the measured ones are defined. Changes within a host were good to 28%, and those over 0.1 eV had the right sign in 96% of pairs. Ten phonon energies were 37% too low, largely as they leave out the ions beyond the cell.", "light": "Missed. All 16 energies were too low, by 0.45 eV on average (17%; DD-r²SCAN's missed by 12% and HISS's by 11%) and by up to 1.3 in ZnO, though changes over 0.2 eV within a host all had the right sign. Ten widths in GaN were within 11% on average, but their order was unreliable.", "cross_sections": "Missed badly. 30 of 44 got a value. The 16 that release under three times their relaxation energy were off by a median factor of 10, and by up to 10⁵. The other 14 were off by a median factor of about 6,000, and by up to 10¹⁰ or more, nearly all too low, as were all 7 at attractive centres.", "barriers": "Missed. The cross-sections' own had a value for only 11, which missed by 0.02 eV on average, or as much as their size. Of the 16 classical barriers on the curves, 8 were under 0.1 eV, and the rest were 0.12 to 2.3 eV. So a high barrier or a small cross-section here doesn't show that the real capture is slow."}, "known_error": "A random sample, of 69 levels of 25 defects, was repeated in HSE06 in a cell about twice as large, at one k-point. In gaps over 2 eV the levels moved by 0.3% of the gap on average, the relaxation energies by 1.5% of their mean and the barriers by 5% of theirs. In narrower gaps those were 1.3%, 7% and 27%, the last mostly in a few cases. Cross-sections typically moved under twofold, but at worst by over 10⁵ (in Ge). By the later, fuller set of those repeats, about one in nine distances between the minima, and one in seven Huang–Rhys factors, moved by 10% or more. Searching 26 crossings in all coordinates changed their barriers by about 20% of their mean, and lowered 5 by over 0.1 eV. In a small cell, VASP's HSE06 repeated 172 sums of the two relaxation energies to 0.3% of their mean in the wider gaps, and to 0.5% in the narrower. In one more it ended in another electronic state, and was 55% higher. A barrier that rests on an extended curve is rough. Searching 61 defects again, with three times the random moves, found a lower state at 7 of their 183 stable charges (4%).", "definitions": "Q is the mass-weighted distance along the straight line from the higher charge's minimum (x = 0) to the lower's (x = 1). A charge's relaxation energy is its energy at the other's structure above its own minimum. Its phonon energy is from the cell's curvature along Q about that minimum, and its Huang–Rhys factor counts the phonons in its relaxation. A barrier on the curves is the least classical energy at which the two states meet, with the carrier at its band's edge. Tunnelling or a crossing off the line can make a real activation energy far lower, and a repulsive centre's field adds to it. Marcus's is (released − λ)²/4λ, for the mean relaxation energy λ, where the two are within twofold. A capture is inverted if it releases more than the final charge's relaxation energy. Light's energies are vertical ones, between the level and that band's edge. They're given where they lie in the gap and both charges keep the carrier on the defect, and don't show that it glows. A width is at half height, for a Gaussian. It takes one vibration along the line for all those in the cell, and so is narrower than they would give wherever soft and stiff ones both take part. A cross-section is for direct capture by many phonons alone, into one final structure, and is the coefficient over √(3kT/m), with the density-of-states mass. It leaves out capture through excited or hydrogen-like states, other vibrations, Auger capture and light, so a real one can be far larger. The carrier is taken to be in its band, though many oxides trap holes by themselves. A host's atom between the sites, with an empty site beside it, has sometimes just swung aside by about 1 Å, with its bonds whole. A small v is a vacancy.", "notes_with_values_in_HSE06_unless_they_name_another_method": ["In this host HSE06 traps a hole with no defect, about 0.11 eV from its band's edge. So a defect binds one only by as much as its level is deeper than that.", "Some of these results are doubtful; see the notes after them."], "band_gap_eV": {"HSE06": 5.72, "DD-r²SCAN": 6.58, "HISS": 6.58, "r²SCAN": 4.59}, "level_above_valence_band_eV": {"HSE06": 1.3, "DD-r²SCAN": 1.6, "HISS": 1.64, "r²SCAN": 0.53}, "distance_between_the_minima_u½Å": {"HSE06": 3.57, "DD-r²SCAN": 5.4, "HISS": 5.43, "r²SCAN": 4.99}, "longest_move_of_an_atom_Å": {"HSE06": 0.18, "DD-r²SCAN": 0.52, "HISS": 0.53, "r²SCAN": 0.49}, "part_of_each_relaxation_energy_from_ions_beyond_the_cell_eV": 0.28, "states": [{"charge": 1, "net_spin_μB": 1, "structure_in_HSE06": "One Si lies 0.63 Å from a 7-fold site of Hf, with 6 O at 1.72 to 1.88 Å. One O lies 0.94 Å from a 3-fold site of O, with 1 O at 1.31 Å, 1 Si at 1.83 Å and 1 Hf at 2.68 Å. Those two atoms are 1.83 Å apart.", "relaxation_is_a_rough_one_from_an_extended_curve_in": "r²SCAN", "relaxation_energy_eV": {"HSE06": 1.31, "DD-r²SCAN": 1.45, "HISS": 1.61, "r²SCAN": 1.09}, "phonon_energy_meV": {"HSE06": 28, "DD-r²SCAN": 31, "HISS": 31, "r²SCAN": 30}, "Huang_Rhys_factor": {"HSE06": 40.0, "DD-r²SCAN": 42.0, "HISS": 46.0, "r²SCAN": 30.0}}, {"charge": 0, "net_spin_μB": 0, "structure_in_HSE06": "One Si lies 0.54 Å from a 7-fold site of Hf, with 6 O at 1.75 to 2.05 Å. One O lies 0.96 Å from a 3-fold site of O, with 1 O at 1.42 Å, 1 Si at 1.75 Å and 1 Hf at 2.45 Å. Those two atoms are 1.75 Å apart.", "relaxation_energy_eV": {"HSE06": 1.54, "DD-r²SCAN": 1.69, "HISS": 1.82, "r²SCAN": 1.35}, "phonon_energy_meV": {"HSE06": 30, "DD-r²SCAN": 24, "HISS": 25, "r²SCAN": 23}, "Huang_Rhys_factor": {"HSE06": 46.0, "DD-r²SCAN": 61.0, "HISS": 64.0, "r²SCAN": 50.0}}], "electron_capture": {"reaction": "Si_Hf–O_i(+1) + e⁻ → Si_Hf–O_i(0)", "centre": "attractive", "energy_released_eV": {"HSE06": 4.42, "DD-r²SCAN": 4.98, "HISS": 4.94, "r²SCAN": 4.06}, "barrier_on_the_curves_eV": {"DD-r²SCAN": "over 2.5", "HISS": "over 2.5", "r²SCAN": "over 2.5"}, "Marcus's_barrier_eV": {"HSE06": 1.58, "DD-r²SCAN": 1.85, "HISS": 1.52, "r²SCAN": 1.66}, "emitted_light_eV": {"HSE06": 2.88, "DD-r²SCAN": 3.29, "HISS": 3.12, "r²SCAN": 2.71}, "its_width_at_0_K_eV": {"HSE06": 0.58, "DD-r²SCAN": 0.49, "HISS": 0.5, "r²SCAN": 0.46}, "absorbed_light_that_frees_the_carrier_eV": {"DD-r²SCAN": 6.44, "HISS": 6.55}, "doubts_on_the_cross_section": "An attractive centre often captures much faster through its hydrogen-like states.", "direct_multiphonon_cross_section_at_300_K_cm²": {"HSE06": "under 1e-24"}, "in_HSE06": {"coupling_eV_per_u½Å": 0.011, "coupling_taken_at": "Si_Hf–O_i(0)", "Sommerfeld_factor_at_300_K": 10.0}}, "hole_capture": {"reaction": "Si_Hf–O_i(0) + h⁺ → Si_Hf–O_i(+1)", "centre": "neutral", "energy_released_eV": {"HSE06": 1.3, "DD-r²SCAN": 1.6, "HISS": 1.64, "r²SCAN": 0.53}, "barrier_rests_on_an_extended_curve_in": "DD-r²SCAN and r²SCAN", "barrier_on_the_curves_eV": {"HSE06": 0.0, "DD-r²SCAN": 0.01, "HISS": 0.0}, "Marcus's_barrier_eV": {"HSE06": 0.0, "DD-r²SCAN": 0.0, "HISS": 0.0, "r²SCAN": 0.1}, "emitted_light_eV": {"DD-r²SCAN": 0.14}, "absorbed_light_that_frees_the_carrier_eV": {"HSE06": 2.84, "DD-r²SCAN": 3.29, "HISS": 3.45, "r²SCAN": 1.87}, "direct_multiphonon_cross_section_at_300_K_cm²": {"HSE06": 2.9e-15}, "in_HSE06": {"coupling_eV_per_u½Å": 0.0076, "coupling_taken_at": "Si_Hf–O_i(+1)", "Sommerfeld_factor_at_300_K": 1.0, "coefficient_at_300_K_cm³_per_s": 1.9e-08, "cross_section_cm²": {"150 K": 4.6e-15, "450 K": 2e-15}, "its_activation_energy_near_300_K_eV": -0.02}}, "agreement_between_methods": {"the_level_lies": {"in the gap's lower half": "HSE06, DD-r²SCAN, HISS and r²SCAN"}, "the_lower_barrier_on_the_curves_is": {"the hole's": "HSE06, DD-r²SCAN, HISS and r²SCAN"}, "the_electron's_capture_is": {"inverted": "HSE06, DD-r²SCAN, HISS and r²SCAN"}, "the_hole's_capture_is": {"not inverted": "HSE06 and r²SCAN", "inverted": "DD-r²SCAN and HISS"}, "range_of_λ_among_the_hybrids_as_percent_of_its_mean": 18}, "atoms_in_HSE06": {"orbital_that_takes_the_carrier": "By Löwdin's projections at x = 0.5 and one k-point, which can make like atoms differ, it has 47% on O1 (mostly p), 26% on O2 (mostly p) and 9% on O4 (mostly p), and 1% on the half of the atoms that is furthest from the defect.", "bonds_and_near_distances_that_change_most_Å_from_+1_to_0": ["Hf1–O2 2.529 → 2.224", "Hf1–O1 2.678 → 2.449", "O7–Si1 1.882 → 2.045", "O2–O1 1.306 → 1.421", "Hf2–O6 2.618 → 2.532", "Hf1–O10 2.030 → 2.115"], "columns": "atom | place at x = 0, in Å from the defect's middle | move to x = 1, in Å | moments at x = 0 and 1, in μB | Bader charges likewise", "nearest_atoms": ["O1 | 0.50 0.53 -0.56 | 0.00 -0.02 -0.10 | 0.49 0.00 | -0.45 -0.84", "Si1 | -0.50 -0.53 0.56 | 0.12 0.02 -0.10 | 0.01 0.00 | 3.30 3.28", "O2 | 0.57 1.78 -0.19 | -0.08 0.11 -0.13 | 0.34 0.00 | -0.47 -0.72", "O3 | -1.45 -1.67 1.43 | 0.04 0.05 -0.05 | 0.00 0.00 | -1.52 -1.51", "O4 | 1.05 -1.38 0.57 | 0.03 -0.08 0.01 | 0.07 0.00 | -1.44 -1.48", "O5 | 0.22 0.34 1.98 | 0.04 0.03 -0.08 | 0.00 0.00 | -1.46 -1.46", "O6 | -1.12 -1.32 -0.96 | 0.03 -0.04 -0.06 | 0.01 0.00 | -1.50 -1.49", "O7 | -1.83 0.76 0.90 | -0.03 0.07 0.03 | 0.00 0.00 | -1.49 -1.46", "O8 | -1.61 1.19 -1.75 | -0.12 0.01 0.00 | 0.02 0.00 | -1.34 -1.34", "Hf1 | -0.03 2.16 -2.62 | 0.01 -0.08 0.14 | 0.01 0.00 | 2.76 2.77", "O9 | 1.20 0.65 -3.22 | 0.03 0.01 -0.04 | 0.01 0.00 | -1.35 -1.35", "Hf2 | 0.04 -3.11 -2.48 | -0.01 0.01 0.00 | 0.00 0.00 | 2.76 2.76", "O10 | -0.66 3.57 -3.94 | 0.01 -0.04 0.05 | 0.00 0.00 | -1.39 -1.40"]}, "curves_in_HSE06": {"columns": "x | Q in u½Å | the cell's energy in eV above its own minimum, of Si_Hf–O_i(+1) | of Si_Hf–O_i(0). Brackets mark a point that the curve leaves out, as one charge's electrons are changing their state there or before it, and a dash one that wasn't obtained.", "points": ["-1.40 | -5.00 | 2.613 | 7.083", "-1.05 | -3.73 | 1.412 | 5.164", "-0.70 | -2.49 | 0.611 | 3.574", "-0.35 | -1.25 | 0.150 | 2.276", "0.00 | 0.00 | 0.000 | 1.259", "0.25 | 0.89 | 0.071 | 0.716", "0.50 | 1.78 | 0.278 | 0.323", "0.75 | 2.68 | 0.605 | 0.082", "1.00 | 3.57 | 1.022 | 0.000", "1.33 | 4.74 | (1.460) | 0.149", "1.65 | 5.90 | – | 0.616", "1.97 | 7.03 | – | 1.422", "2.29 | 8.15 | – | 2.627"]}, "host_crystal": {"primitive_cell_Å": ["5.1136 0.0000 -0.0068", "0.0000 5.1816 0.0000", "-0.8647 0.0000 5.2237"], "supercell_matrix": [[-1, 2, -1], [1, 2, 1], [2, -1, -1]], "nearest_image_Å": 12.4, "means_over_directions_in_r²SCAN": {"optical_permittivity": 4.55, "static_permittivity": 17.6, "mean_longitudinal_optical_phonon_meV": 83}, "masses_of_one_band_and_valley_in_HSE06": {"electron": {"density_of_states": 1.6, "harmonic_mean": 1.3}, "hole": {"density_of_states": 3.1, "harmonic_mean": 2.7}}}, "notes_on_the_results": {"notes_with_values_in_HSE06_unless_they_name_another_method": ["This Si_Hf–O_i(0) lies 0.14 eV above the lowest that was found at that charge, and so is metastable. The level between the two charges' lowest states is at 1.16 eV from the valence band's edge.", "In DD-r²SCAN, HISS and r²SCAN an atom ended over 0.25 Å from its start, so the values are for another structure than HSE06's."]}, "run_times": ["HSE06 relaxation and search for lower electronic states in our DFT code, 4 runs (145 atoms): 28 to 61 s each on one H100.", "HSE06 in our DFT code: both charges' relaxations, the points of both curves, and the searches for lower electronic states (145 atoms): 249 s on one H100.", "HSE06 relaxation of the perfect supercell, and band edges in the primitive cell, in our DFT code (144 atoms): 19 s on one H200.", "HSE06 electron–phonon couplings with the band edges in our DFT code (145 atoms): 172 s on one H100.", "DD-r²SCAN in our DFT code: both charges' relaxations, the points of both curves, and the searches for lower electronic states (145 atoms): 331 s on one H100.", "DD-r²SCAN relaxation of the perfect supercell, and band edges in the primitive cell, in our DFT code (144 atoms): 17 s on one H200.", "HISS in our DFT code: both charges' relaxations, the points of both curves, and the searches for lower electronic states (145 atoms): 349 s on one H100.", "HISS relaxation of the perfect supercell, and band edges in the primitive cell, in our DFT code (144 atoms): 49 s on one H200.", "r²SCAN in our DFT code: both charges' relaxations, the points of both curves, and the searches for lower electronic states (145 atoms): 1,638 s on 32 vCPUs (AMD EPYC 9755).", "r²SCAN relaxation of the perfect supercell, and band edges in the primitive cell, in our DFT code (144 atoms): 20 s on 32 vCPUs (AMD EPYC)."]}